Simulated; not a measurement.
{"formula": "InAlO3", "space_group": "P6_3/mmc", "property": "point defect", "of": {"defect": "Mg on In's site"}, "method": {"name": "HSE06 supercell at one k-point, with the atoms held where r²SCAN left them after a search in PBEsol, and corrected for its size", "program": "VASP 6.6.1, with our DFT code for the band gap and the permittivities, and pydefect 0.10.1 for the correction", "known_error": "Only two deep acceptors' levels were checked, which were 0.06 and 0.13 eV deeper than measured; it binds localised holes less deeply than our study in r²SCAN, by up to 2 eV in the widest gaps."}, "notes": ["Charges from +1 to −1 were calculated, in a supercell of 90 atoms whose images lie 9.8 Å apart. There, at one mean-value k-point, away from Γ, VASP relaxed nine defect structures with PBEsol, and then, with r²SCAN, the best at each charge that the defect held. A relaxation stops, often at its first step in the second functional, once it is predicted to gain under 4 meV more in the first or 8 meV in the second, and that gain is counted. One that runs out of steps may have up to 50 meV left. The size correction (after Kumagai and Oba) uses a static permittivity of 8.9 to 11.7 by axis.", "Only the nearest neighbours are listed, so longer bonds may be left out.", "The remaining notes are on the crystal's structure and ground state.", "The gap in r²SCAN is typically 20 to 30% too narrow, by our tests."], "caution": "Some of these results are doubtful; see the notes after them.", "values": {"host_band_gap_eV": 4.05, "stable_charges": [0, -1], "further_charges_may_be_stable": true, "transition_levels": [{"charges": "0/-1", "above_valence_band_eV": null, "below_conduction_band_eV": null}]}, "structure": {"cell": {"a": 3.251, "c": 11.871}, "sites": [["In", "2a", 0, 0, 0], ["Al", "2c", "1/3", "2/3", 0.25], ["O", "2b", 0, 0, 0.25], ["O", "4f", "1/3", "2/3", 0.0917]], "relaxed_in": "r²SCAN", "starting_structure": "a calculated one from the Materials Project"}, "ground_state": {"method": "r²SCAN", "program": "our DFT code", "energy_above_hull_meV_per_atom": 32, "magnetic_order": "none"}, "notes_on_the_results": {"notes": ["VASP then ran HSE06 on two of the defect's structures and on the perfect cell, with the atoms held. Those are the states that were stable in r²SCAN or might become so, and the hybrid hasn't tested any other charge. The valence-band top is the perfect cell's highest level, moved by r²SCAN's step from its k-point to the true top, and the gap of 4.1 eV is HSE06's by our DFT code.", "As the Fermi level rises through the gap, the defect's charge goes from 0 to −1. (0/−1) isn't settled: at a charge of 0, the study in r²SCAN, with self-interaction taken out, traps its hole, and the hybrid binds it less than that study does, and by under 0.6 eV if at all, on a structure from that study. It isn't known whether the defect can turn positive.", "Counting from the valence-band top, the study from r²SCAN's energies, in the same gap, has (0/−1) at 1.08 eV. That study's energy at a charge of 0 isn't plain r²SCAN's, whose self-interaction tends to spread a carrier. The trapped hole's energy is taken from its orbital, as calculated in the same structure without that carrier.", "At a charge of −1, it has 6 O at 2.13 Å, where In had 6 O at 2.17 Å.", "With self-interaction taken out, the study in r²SCAN traps a hole 1.08 eV from the valence-band top, at a charge of 0. Methods can differ by half an eV or more on such a carrier, even on one structure.", "These further numbers aren't settled. A state at a charge of 0 isn't counted, since a carrier is bound less than in r²SCAN with its self-interaction taken out. If it is counted, then by HSE06's own states, at 0 and −1, (0/−1) lies 0.53 eV above the valence-band top.", "No starting structure put a second hole into the first one's distortion, so a state with two may lie lower than any here, which would deepen its level or add one.", "HSE06 often makes so wide a gap too narrow, by a few tenths of an eV or, in the widest, by over 2 eV, so levels may lie further from one edge or both than is given, and one just inside the true gap may be missed.", "The remaining notes are on the crystal's structure and ground state.", "An estimate puts this formula's other structure higher. It rests on a stored DFT result in our DFT code's r²SCAN+rVV10, shifted by a fit to the scale of our DFT code's r²SCAN. Only the shift depends on a structure that a learned potential relaxed."]}, "run_times": {"this_property": ["Our DFT code, r²SCAN single point (10 atoms, 98 k-points): 3 s on 4 vCPUs (AMD EPYC 9R45).", "Our DFT code, HSE06 single point with band energies (10 atoms, 72 k-points, bands at 1 k-point): 7 s on 16 vCPUs (AMD EPYC).", "Our DFT code, r²SCAN single point with band energies (10 atoms, 243 k-points, bands at 4 k-points): 6 s on 4 vCPUs (AMD EPYC 7R13).", "Our DFT code, r²SCAN DFPT Γ-point phonons, permittivity and Born charges with their ground state (10 atoms, 98 k-points, further k-points of its own for the field's response): 20 s on 4 vCPUs (AMD EPYC 9R45).", "pydefect, finite-size charge corrections, 13 runs: 2 to 4 s each on 4 vCPUs, summing to 31 s.", "Its runs, timed or not, include those on the perfect crystal, and the semilocal search for the defect's structures."]}}